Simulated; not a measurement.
{"formula": "Cs2NpS2Cl2", "space_group": "I4/mmm", "property": "effective masses", "method": {"name": "r²SCAN+rVV10 without spin–orbit coupling or phonons, as the bare bands' conductivity masses, averaged over each edge's carriers at 300 K", "program": "The DFT code and BoltzTraP2 26.3.1", "known_error": "We have no test on magnets or on f bands, whose masses depend strongly on the functional."}, "notes": ["A carrier's mass is the harmonic mean over directions.", "The distance to the next band is the least at one k-point, among the states within 0.1 eV of the edge.", "The masses are averaged over magnetic domains.", "The moments are held in their order, which a real crystal may have lost at 300 K. Another order, even of nearly the same energy, can halve or double a heavy mass.", "Values are capped at 50 mₑ. A heavier mass is only rough, and the interpolation's noise can make it far too light.", "In reality an actinide's 5f bands are much changed by spin–orbit coupling and by correlation, which are left out, so the figures for any edge that is made of them are only a rough guide.", "The remaining notes are on the crystal's structure and ground state.", "A partly filled 5f shell has several states in r²SCAN, and a calculation can end in one that is up to 0.1 eV per atom above the lowest, with another gap and another ranking of the magnetic orders.", "The ground state's moments on neptunium are the spins alone, without the orbital moments that spin–orbit coupling brings. The real moments on neptunium, and their order, may be quite different, or they may vanish.", "r²SCAN puts the filled 5f levels of neptunium too high and the empty ones too low, so the real gap may be much wider than r²SCAN's.", "r²SCAN+rVV10 can choose the wrong magnetic order, or give one to a crystal that really has none."], "caution": "Some of these results are doubtful; see the notes after them.", "values": {"electron_mass_mₑ": 2.8, "electron_masses_by_direction_mₑ": {"in the ab plane": 1.9, "along c": "over 50"}, "electron_density_of_states_mass_mₑ": 4.1, "effective_density_of_conduction_states_at_300_K_per_cm3": 2.1e+20, "distance_to_the_next_conduction_band_of_its_spin_eV": 0.0, "hole_mass_mₑ": 1.5, "hole_masses_by_direction_mₑ": {"in the ab plane": 0.99, "along c": "over 50"}, "hole_density_of_states_mass_mₑ": 3.1, "effective_density_of_valence_states_at_300_K_per_cm3": 1.3e+20, "distance_to_the_next_valence_band_of_its_spin_eV": 0.19}, "structure": {"cell": {"a": 5.261, "c": 17.358}, "sites": [["Cs", "4e", 0, 0, 0.358], ["Np", "2a", 0, 0, 0], ["S", "4c", 0, 0.5, 0], ["Cl", "4e", 0, 0, 0.1574]], "relaxed_in": "r²SCAN+rVV10", "starting_structure": "a calculated one from the Alexandria database"}, "ground_state": {"method": "r²SCAN+rVV10", "program": "dft", "energy_above_hull_meV_per_atom": 53, "magnetic_order": "antiferromagnetic", "kind_of_order_is_decided_in_this_method": false}, "notes_on_the_results": {"notes": ["Electrons: 1.90 mₑ in the ab plane and 2600 along c, with a harmonic mean of 2.85. Their density-of-states mass, with all bands and valleys, is 4.13 mₑ. At the edge's own wavevector, the next band of its spin lies 0.21 eV higher. Among the states within 0.1 eV of the edge, that vertical distance falls to zero.", "Holes: 0.99 mₑ in the ab plane and 910 along c, with a harmonic mean of 1.48. Their density-of-states mass, with all bands and valleys, is 3.06 mₑ. At the edge's own wavevector, the next band of its spin lies 0.49 eV lower. Among the states within 0.1 eV of the edge, that vertical distance falls to about 0.19 eV.", "The gap of these bands, 0.98 eV, is well under HSE06's, 1.75, so their edges may be other states than the real ones, or have other shapes.", "The magnetic cell is twice as large as the crystal's primitive cell. That folds the bands, so the next band can be the same one, brought from another wavevector.", "The remaining notes are on the crystal's structure and ground state.", "The magnetic order is undecided, since the states that were compared may fill their orbitals differently."]}, "run_times": {"this_property": ["r²SCAN+rVV10 single point with band energies, 6 runs (14 atoms, 96 k-points, spin-polarised): from 72 s (bands at 36 k-points) to 3.7 min (bands at 320 k-points) on 16 vCPUs (Intel Xeon), summing to 15 min.", "BoltzTraP2, band interpolation and Boltzmann transport (14 atoms, 12 bands, 448 irreducible k-points): 5 s on 4 vCPUs (AMD EPYC).", "Together these used 4.1 vCPU-hours."]}}